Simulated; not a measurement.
{"formula": "C12H15ClO3S", "space_group": "C2", "property": "relaxed structure and formation energy", "method": {"name": "r²SCAN+rVV10", "program": "dft", "known_error": "On molecular and organic crystals with hydrogen in our tests, none with a Hubbard U, it put 14 formation energies 0.1 eV per atom below their measured enthalpies, and made volumes 5% too small, on average. Its competing phases and elements may have used any of our builds. Put on one zero, their energies agreed within 0.13 meV per atom in nine of ten, but about one magnetic run in fifty ended in another state."}, "notes": ["The hull is built from a list of measured and predicted phases of these elements, in the same method. Most of those were relaxed by a learned potential and then loosely by DFT, which in a few left the potential's cell as it was.", "The formation energy leaves out zero-point energy, which matters with so much hydrogen.", "The cohesive energy is relative to free atoms, and not to free molecules.", "An organic compound can lie far above the hull and still keep, since its bonds change only over high barriers.", "The groups are judged by their atoms' distances, and leave out bonds to metals.", "A label such as C1 counts that element's sites, in the structure's order.", "The formation energy is relative to graphite, H₂ molecules, O₂ molecules, orthorhombic S₈ and Cl₂ molecules.", "Our list of phases has no other structure of this formula, so none was compared.", "In a crystal of molecules, the gap in r²SCAN+rVV10 was typically 35 to 45% narrower than by G₀W₀ in our tests."], "values": {"formation_energy_eV_per_atom": -0.211, "energy_above_hull_meV_per_atom": 225, "cohesive_energy_eV_per_atom": 4.6, "band_gap_eV": 3.67, "gap_is_direct": false, "least_direct_gap_eV": 3.76, "density_g_per_cm3": 1.49, "volume_Å3_per_atom": 9.6, "magnetic_order": "none", "covalent_groups_of_non_metals_per_formula_unit": {"C12H15ClO3S": 1}, "dimensions_of_bonding": 0, "is_polar": true, "nearest_neighbours_Å": {"C–H": 1.08, "C–C": 1.39, "C–O": 1.41, "O–S": 1.49, "C–Cl": 1.8}, "neighbours": {"C1, C2, C4 and C5": "1 H at 1.08 to 1.09 Å and 2 C at 1.39 to 1.40 Å (C–C–C 119 to 121°)", "C3": "3 C (2 at 1.40 and 1 at 1.50 Å)", "C6": "2 C at 1.39 Å (121° apart) and 1 S at 1.79 Å", "C7": "3 H (2 at 1.09 and 1 at 1.10 Å) and 1 C at 1.50 Å", "C8 and C9": "2 H at 1.09 to 1.10 Å (109° apart), 1 O at 1.43 Å and 1 C at 1.54 Å (O–C–C 104°)", "C10": "1 H at 1.11 Å, 2 O at 1.41 Å and 1 C at 1.51 Å", "C11": "1 H at 1.09 Å, 1 C at 1.51 Å, 1 Cl at 1.80 Å and 1 S at 1.85 Å", "C12": "2 H at 1.09 Å (109° apart) and 2 C at 1.51 Å (C–C–C 111°)", "H1, H2, H3, H4, H5, H6, H7, H8, H9, H10, H11, H12, H13, H14 and H15": "1 C at 1.08 to 1.11 Å", "O1 and O2": "2 C at 1.41 to 1.43 Å (106° apart)", "O3": "1 S at 1.49 Å", "S": "1 O at 1.49 Å and 2 C at 1.79 and 1.85 Å", "Cl": "1 C at 1.80 Å"}, "lowest_mixture_of_other_formulas": [{"formula": "(H3O)Cl·2H2O", "space_group": "Cc", "share_of_atoms": 0.344, "formation_energy_eV_per_atom": -1.036, "structure_is_from": "the Materials Project"}, {"formula": "CH4", "space_group": "I-43m", "share_of_atoms": 0.312, "formation_energy_eV_per_atom": -0.258, "structure_is_from": "the Materials Project"}, {"formula": "C", "share_of_atoms": 0.312}, {"formula": "S", "share_of_atoms": 0.031}], "energy_above_that_mixture_meV_per_atom": 225}, "structure": {"cell": {"a": 14.906, "b": 9.482, "c": 8.71, "beta": 93.88}, "sites": [["C", "4c", -0.0053, 0, 0.2331], ["C", "4c", 0.0125, 0.2523, 0.7454], ["C", "4c", 0.0479, 0.127, 0.8086], ["C", "4c", 0.0641, 0.2514, 0.354], ["C", "4c", 0.0708, 0.9968, 0.3348], ["C", "4c", 0.1054, 0.1238, 0.3926], ["C", "4c", 0.1288, 0.1311, 0.92], ["C", "4c", 0.1299, 0.6896, 0.1123], ["C", "4c", 0.1406, 0.5321, 0.0725], ["C", "4c", 0.148, 0.6645, 0.8574], ["C", "4c", 0.213, 0.5959, 0.6125], ["C", "4c", 0.2123, 0.705, 0.7379], ["H", "4c", 0.033, 0.9027, 0.8153], ["H", "4c", 0.047, 0.3511, 0.773], ["H", "4c", 0.0602, 0.7148, 0.1345], ["H", "4c", 0.0765, 0.4753, 0.0723], ["H", "4c", 0.0776, 0.6592, 0.8084], ["H", "4c", 0.0914, 0.3476, 0.4049], ["H", "4c", 0.1025, 0.8974, 0.3686], ["H", "4c", 0.1091, 0.1682, 1.0319], ["H", "4c", 0.1589, 0.0272, 0.9381], ["H", "4c", 0.1743, 0.7244, 0.2094], ["H", "4c", 0.1788, 0.2053, 0.8821], ["H", "4c", 0.1902, 0.4779, 0.1491], ["H", "4c", 0.1944, 0.8085, 0.6897], ["H", "4c", 0.2225, 0.4882, 0.6542], ["H", "4c", 0.2209, 0.2113, 0.2029], ["O", "4c", 0.1553, 0.7627, 0.9786], ["O", "4c", 0.1729, 0.5328, 0.9221], ["O", "4c", 0.2148, 0.2756, 0.5796], ["S", "4c", 0.2015, 0.1264, 0.5278], ["Cl", "4c", 0.1073, 0.5994, 0.4997]], "relaxed_in": "r²SCAN+rVV10", "before_relaxation": {"source": "a measured one from the Crystallography Open Database", "space_group": "C2", "cell": {"a": 15.176, "b": 9.624, "c": 8.898, "beta": 94.4}, "sites": [["C", "4c", 0.0012, 0, 0.2434], ["C", "4c", 0.0066, 0.2468, 0.7408], ["C", "4c", 0.0413, 0.1215, 0.7991], ["C", "4c", 0.0699, 0.248, 0.3546], ["C", "4c", 0.0776, 0.999, 0.3403], ["C", "4c", 0.112, 0.1241, 0.3929], ["C", "4c", 0.1232, 0.1225, 0.9059], ["C", "4c", 0.1293, 0.6836, 0.1024], ["C", "4c", 0.1382, 0.5339, 0.0669], ["C", "4c", 0.144, 0.6592, 0.8554], ["C", "4c", 0.2103, 0.5941, 0.6162], ["C", "4c", 0.2105, 0.6972, 0.7423], ["H", "4c", 0.025, 0.9206, 0.784], ["H", "4c", 0.043, 0.3316, 0.762], ["H", "4c", 0.0678, 0.7057, 0.1238], ["H", "4c", 0.0812, 0.4852, 0.0732], ["H", "4c", 0.0825, 0.6598, 0.8064], ["H", "4c", 0.089, 0.3386, 0.392], ["H", "4c", 0.104, 0.9286, 0.365], ["H", "4c", 0.1122, 0.1771, 0.9956], ["H", "4c", 0.1385, 0.027, 0.9359], ["H", "4c", 0.1692, 0.7092, 0.1914], ["H", "4c", 0.1721, 0.164, 0.8559], ["H", "4c", 0.1832, 0.4895, 0.1378], ["H", "4c", 0.2, 0.7936, 0.702], ["H", "4c", 0.2216, 0.4906, 0.65], ["H", "4c", 0.2279, 0.1906, 0.206], ["O", "4c", 0.1528, 0.7559, 0.9729], ["O", "4c", 0.1649, 0.53, 0.9175], ["O", "4c", 0.2221, 0.2739, 0.5713], ["S", "4c", 0.2086, 0.1277, 0.5216], ["Cl", "4c", 0.1063, 0.5984, 0.5055]]}}, "measured": ["The calculation began from the structure of COD 1501979 (Emerson et al., Organic letters, 2011, doi:10.1021/ol103170y)."], "notes_on_the_results": {"notes": ["DFT reaches this structure both by itself and after a learned potential has taken the relaxation's first steps. No distortion of lower symmetry was looked for, except any that an order of spins or orbitals brings, so the crystal may be unstable against one.", "Its volume ends 5% smaller than in the measured structure from which it began. The calculation leaves out thermal and zero-point expansion.", "The strongest bonds, judged by their lengths, form separate C₁₂H₁₅O₃SCl groups, and the shortest contact between those is H–O at 2.12 Å. Between atoms other than H it is C–O at 3.05 Å.", "No moments survive from a start with parallel spins.", "The band gap is indirect, from Γ to the zone-boundary point k = (1, 0, 0). The least direct gap lies at Γ. Here k is in the reciprocal axes of the conventional cell."]}, "run_times": {"relaxation_and_ground_state": ["The learned potential PET-MAD, first guess at the structure, which DFT may not use (64 atoms): 60 s on 4 vCPUs (AMD EPYC).", "r²SCAN+rVV10 single point, 2 runs (64 atoms, 18 k-points, spin-polarised): 16 to 29 s each on 16 vCPUs.", "r²SCAN+rVV10 relaxation, 4 runs (64 atoms): from 18 s (72 k-points, 2 steps) to 56 s (18 k-points, 16 steps) on 16 vCPUs, summing to 2.5 min.", "r²SCAN+rVV10 single point with band energies, 3 runs (64 atoms, 18 k-points): from 14 s (bands at 8 k-points) to 22 s (bands at 58 k-points) on 16 vCPUs (AMD EPYC), summing to 56 s.", "Together these used 70 vCPU-minutes."]}}